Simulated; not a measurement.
{"material": "amorphous Ge₁₃Sb₁₁Te₇₆", "family": "selector and phase-change alloys", "design": {"base": "Te", "second": "Ge", "second_percent": 13, "third": "Sb", "third_percent": 11, "fourth": null, "fourth_percent": 0}, "nominal_atomic_percent": {"Ge": 13.0, "Sb": 11.0, "Te": 76.0}, "method": "One cell of this glass, which learned potentials quenched from the melt and DFT then relaxed. One cell's values scatter about the glass's. The melts were cooled under a load, which was chosen to bring six trial glasses near their measured densities. So fast a quench leaves more disorder than a real glass has, and the composition may really crystallise or unmix. VASP then calculated the cells in r²SCAN+rVV10 at one k-point, without spin. A cell counts as relaxed if no force is over 0.15 eV/Å. A learned potential proposes how the ions follow a strain or a field, and directions in which it slides are pinned. That can leave one cell's modulus a fifth too high. The moduli are Voigt's averages, an upper bound. Neighbours are counted within 0.4 Å of the sum of their covalent radii but not across four-membered rings, and their means are over the atoms. The mean bond length averages each kind of bond's median. The formation energy is from the elements' crystals and molecules, whose runs had their own cutoff and k-meshes, with no correction. The electrons' responses are plain r²SCAN's. The spectrum is of independent electrons on a finer mesh, with the empty bands raised by HSE06's shift. Tauc's line is fitted where α is 100,000 to 400,000 per cm. The index is at 1550 nm, from that spectrum alone. The index leaves out the defects' absorption, below the Tauc gap or under 0.25 eV in r²SCAN. A nearly gapless cell's index can be a fifth from the others'.", "check_against_measurements": {"summary": "Against measurements on chalcogenide films and glasses, this method's mean error, and its root-mean-square error in a change, were: density 3% low and 4% (32 cases, and 1 with no value); Young's modulus 14% low and 20% (32 cases); index 7% high and 11% (18 cases); dielectric constant κ 4% high and 24% (8 cases, and 2 with no value); Tauc gap 22% low and 29% (27 cases). Over amorphous materials of all sorts, they were 1% high and 2% for 50 bond lengths, and 1% high and 13% for 53 coordination numbers. Between like materials the Tauc gap did no better than predicting no change. There were too few cases to judge dielectric constant κ. No formation energy or thermal conductivity was compared.", "properties": {"density": {"bar": "met", "least_change_taken_as_resolved": "10%"}, "Young's modulus": {"bar": "missed, with an error in a change of 20%, against a bar of 13% and 44% for predicting no change", "least_change_taken_as_resolved": "22%"}, "refractive index": {"bar": "missed, with an error in a change of 11%, against a bar of 3.5% and 22% for predicting no change", "least_change_taken_as_resolved": "13%"}, "mean bond length": {"bar": "missed, with an error in a change of 2.7% among films, against a bar of 2% and 22% for predicting no change", "least_change_taken_as_resolved": "4%"}, "mean coordination number": {"bar": "missed, with an error in a change of 13% (15% among films), against a bar of 10% and 69% for predicting no change", "least_change_taken_as_resolved": "17%"}}, "failed": {"Tauc gap, between like materials": "an error in a change of 29%, against a bar of 9% and 24% for predicting no change"}}, "atoms_in_the_cell": {"Ge": 13, "Sb": 10, "Te": 75}, "density_g_per_cm3": 5.628, "youngs_modulus_gpa": 20.565, "mean_coordination": 2.469, "mean_bond_length_angstrom": 2.767, "formation_energy_ev_per_atom": 0.061, "refractive_index": 4.526, "tauc_gap_ev": 0.627, "bulk_modulus_gpa": 16.682, "shear_modulus_gpa": 7.943, "hse06_gap_between_levels_at_gamma_ev": 0.252, "failures": ["It gave no response to a field. Its gap in r²SCAN is under 0.25 eV, which is too narrow for a finite field."], "structure_from_the_learned_potential": {"cubic_cell_side_angstrom": 14.939, "positions_angstrom": {"Ge": [[8.863, 4.076, 0.204], [13.055, 8.281, 2.331], [4.194, 6.876, 8.243], [2.257, 9.573, 4.059], [11.395, 3.703, 2.744], [9.092, 1.293, 9.359], [5.44, 14.785, 9.647], [0.267, 5.635, 14.848], [6.258, 11.157, 1.631], [10.202, 11.76, 0.444], [14.673, 12.976, 12.556], [8.969, 6.174, 5.911], [2.682, 11.769, 0.886]], "Sb": [[10.182, 0.196, 2.489], [8.994, 12.31, 4.824], [6.678, 2.153, 12.65], [12.825, 2.278, 14.313], [4.027, 11.788, 12.154], [12.885, 7.171, 7.434], [0.606, 7.384, 10.914], [5.678, 8.593, 4.925], [3.598, 1.852, 4.677], [6.501, 3.705, 8.214]], "Te": [[1.761, 14.489, 7.42], [4.819, 1.178, 2.039], [5.361, 0.023, 14.255], [2.113, 2.62, 7.553], [8.246, 3.696, 10.448], [13.231, 9.686, 4.58], [7.561, 14.66, 11.192], [7.594, 14.38, 3.572], [9.367, 9.127, 9.254], [7.002, 12.51, 6.913], [14.922, 6.454, 2.412], [0.326, 5.623, 8.728], [4.458, 12.585, 2.762], [11.018, 5.737, 9.012], [7.558, 9.831, 13.202], [8.88, 3.027, 2.708], [0.461, 14.79, 10.856], [6.167, 0.756, 7.351], [9.978, 13.224, 8.35], [2.88, 0.189, 12.797], [3.852, 10.797, 5.698], [1.799, 14.365, 0.831], [11.831, 4.743, 0.386], [13.422, 14.59, 5.03], [14.132, 13.868, 0.035], [6.798, 6.706, 8.163], [3.89, 3.533, 0.859], [1.335, 10.938, 12.406], [5.831, 4.157, 4.875], [2.716, 6.365, 14.246], [4.341, 5.323, 10.351], [7.253, 7.253, 12.132], [11.331, 8.041, 11.147], [0.709, 11.091, 2.672], [11.178, 3.292, 7.479], [0.011, 2.994, 9.746], [5.416, 9.15, 0.183], [1.821, 3.737, 3.595], [11.437, 5.707, 4.504], [13.236, 12.317, 6.817], [9.046, 11.582, 10.449], [7.312, 6.212, 3.714], [3.035, 9.084, 9.007], [13.062, 1.723, 2.651], [10.998, 9.06, 6.128], [10.566, 9.302, 14.582], [12.503, 3.541, 11.671], [9.719, 6.339, 12.834], [7.788, 9.973, 3.38], [0.099, 3.347, 5.76], [1.87, 14.518, 4.635], [3.946, 1.717, 10.613], [10.602, 7.387, 2.323], [9.127, 1.665, 14.032], [3.844, 8.09, 2.56], [7.026, 9.78, 7.442], [11.244, 0.991, 11.069], [13.743, 9.136, 9.321], [10.641, 0.139, 5.314], [6.152, 4.665, 14.619], [4.23, 8.975, 11.526], [13.294, 9.772, 0.241], [0.588, 3.017, 14.578], [12.53, 14.323, 9.036], [12.499, 11.663, 11.984], [0.962, 11.722, 7.158], [11.012, 13.428, 13.489], [11.376, 12.388, 2.626], [13.596, 6.423, 12.845], [8.614, 3.463, 6.222], [3.305, 6.242, 5.856], [4.315, 12.457, 9.442], [2.175, 4.683, 12.038], [7.766, 12.59, 0.039], [0.945, 7.837, 5.606]]}}, "structure_relaxed_by_dft": {"cubic_cell_side_angstrom": 15.127, "positions_angstrom": {"Ge": [[8.978, 4.194, 0.092], [13.217, 8.232, 2.239], [4.321, 7.054, 8.47], [2.304, 9.57, 4.179], [11.508, 3.673, 2.609], [9.049, 1.356, 9.358], [5.086, 15.057, 9.874], [0.209, 5.638, 14.814], [6.494, 11.381, 1.763], [10.438, 11.869, 0.589], [14.842, 13.05, 12.983], [9.052, 6.152, 5.715], [2.886, 11.707, 1.029]], "Sb": [[10.469, 0.036, 2.683], [9.148, 12.25, 5.054], [6.635, 2.237, 12.72], [13.119, 2.127, 14.73], [4.006, 12.026, 12.411], [12.978, 7.136, 7.494], [0.614, 7.357, 10.864], [5.651, 8.626, 5.139], [3.545, 1.792, 4.639], [6.6, 3.976, 8.214]], "Te": [[1.76, 14.338, 7.137], [5.536, 1.682, 1.874], [5.476, 0.21, 14.61], [2.849, 2.292, 7.37], [8.269, 3.769, 10.482], [13.557, 9.574, 4.522], [7.387, 14.897, 11.131], [7.952, 14.55, 3.996], [9.484, 9.375, 9.427], [7.147, 12.764, 7.106], [15.07, 6.388, 2.222], [0.275, 5.324, 8.837], [4.631, 12.865, 2.752], [11.032, 5.968, 9.179], [7.76, 10.153, 13.416], [9.037, 2.883, 2.58], [0.345, 14.97, 11.383], [5.401, 0.872, 7.461], [9.967, 13.501, 8.428], [2.727, 0.223, 13.128], [3.838, 10.73, 5.922], [1.945, 14.279, 0.894], [11.936, 4.685, 0.234], [13.96, 0.188, 5.707], [14.355, 13.922, 0.296], [6.959, 6.849, 8.114], [4.125, 3.836, 0.862], [1.369, 11.053, 12.793], [5.921, 3.889, 4.593], [2.624, 6.579, 14.37], [4.722, 5.566, 10.608], [7.372, 7.661, 12.193], [11.511, 8.286, 11.211], [0.783, 11.079, 2.741], [11.171, 3.513, 7.642], [14.887, 3.028, 10.373], [5.778, 9.37, 0.204], [1.595, 3.58, 3.704], [11.597, 5.688, 4.378], [13.231, 12.601, 6.428], [9.146, 11.88, 10.552], [7.29, 6.148, 3.635], [3.15, 9.238, 9.313], [13.29, 1.758, 2.515], [11.334, 9.137, 6.191], [10.754, 9.441, 14.737], [12.477, 3.448, 11.702], [9.794, 6.533, 12.883], [7.904, 10.09, 3.584], [15.104, 3.195, 5.893], [1.874, 14.533, 4.329], [3.729, 1.835, 10.996], [10.73, 7.416, 2.278], [9.276, 1.903, 13.841], [4.012, 8.219, 2.723], [6.955, 10.138, 7.824], [11.184, 0.869, 11.073], [13.946, 9.083, 9.336], [11.104, 0.386, 5.464], [6.186, 4.84, 14.412], [4.261, 9.178, 11.867], [13.487, 9.814, 0.21], [0.651, 3.048, 14.559], [12.6, 14.78, 8.951], [12.638, 11.922, 12.178], [0.614, 11.774, 7.221], [11.241, 13.591, 13.842], [11.572, 12.395, 2.881], [13.723, 6.391, 12.787], [8.688, 3.473, 6.204], [3.357, 6.312, 6.148], [4.015, 12.691, 9.673], [2.458, 4.933, 12.109], [8.044, 12.906, 0.303], [0.94, 7.764, 5.637]]}}, "run_times": ["melt and quench on a learned NEP in LAMMPS, and an anneal on PET-MAD-S 1.6, 6 runs (97 to 102 atoms): 1,118 to 1,621 s each on 4 vCPUs (AMD EPYC).", "r²SCAN+rVV10 relaxation in VASP, 6 runs (97 to 102 atoms): 801 to 2,684 s each on 16 vCPUs (AMD EPYC, Intel Xeon).", "r²SCAN response to a field in VASP, with no result, 3 runs: 83 to 135 s each on 16 vCPUs (AMD EPYC, Intel Xeon).", "r²SCAN+rVV10 elastic constants in VASP, 6 runs (97 to 102 atoms): 1,393 to 2,421 s each on 16 vCPUs (AMD EPYC, Intel Xeon).", "HSE06 levels in VASP, 4 runs (97 to 102 atoms): 255 to 401 s each on 16 vCPUs (AMD EPYC, Intel Xeon).", "r²SCAN optical spectrum in VASP, 4 runs (97 to 102 atoms): 593 to 1,131 s each on 16 vCPUs (AMD EPYC, Intel Xeon).", "r²SCAN response to a field in VASP (102 atoms): 1,932 s on 16 vCPUs (AMD EPYC).", "r²SCAN+rVV10 force constants in VASP (102 atoms): 466 s on 16 vCPUs (AMD EPYC)."]}